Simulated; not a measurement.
{"formula": "Lu2SiO5", "space_group": "P2_1/c", "property": "pair of antisites", "of": {"defect": "Lu and Si on each other's sites", "charge": 0}, "method": {"name": "r²SCAN supercell, relaxed in a fixed cell", "program": "dft", "known_error": "It wasn't checked against measurement; in our tests larger cells changed it by up to 0.52 eV, and may change it by more where the two atoms aren't neighbours or leave their sites."}, "notes": ["Two nearby atoms of unlike elements, from among Lu and Si, were exchanged in a supercell of 128 atoms that repeats every 12.1 Å, and all atoms were relaxed in the fixed cell.", "Only the neutral defect was calculated, though in a crystal with a gap a charged one may cost less.", "An element's sites are numbered in the order in which the structure lists them.", "The remaining notes are on the crystal's structure and ground state.", "A real form can lie above another if it is made at high pressure or temperature. DFT can also misrank two forms, as r²SCAN puts rutile above anatase, and hcp Co above bcc.", "The gap in r²SCAN is typically 20 to 30% too narrow, by our tests."], "caution": "The crystal's structure or ground state is in some doubt; see the notes after the results.", "structure": {"cell": {"a": 9.044, "b": 6.636, "c": 6.609, "beta": 101.55}, "sites": [["Lu", "4e", 0.0328, 0.1187, 0.2296], ["Lu", "4e", 0.3557, 0.141, 0.0082], ["Si", "4e", 0.2978, 0.5966, 0.0002], ["O", "4e", 0.1081, 0.1216, 0.925], ["O", "4e", 0.1152, 0.6455, 0.9769], ["O", "4e", 0.2884, 0.0599, 0.3023], ["O", "4e", 0.3565, 0.0632, 0.6842], ["O", "4e", 0.3993, 0.704, 0.5031]], "relaxed_in": "r²SCAN", "starting_structure": "a measured one from the Crystallography Open Database"}, "values": {"energy_to_exchange_two_nearby_atoms_eV": 4.78}, "ground_state": {"method": "r²SCAN", "program": "dft", "energy_above_hull_meV_per_atom": 19, "magnetic_order": "none"}, "notes_on_the_results": {"notes": ["The cheapest pair is Lu1–Si (3.04 Å), whose exchange takes 4.78 eV.", "The mean distance to the atoms that were nearest to each site goes from 2.27 to 2.08 Å with Si on Lu1's site (6 O, which end at 1.65 to 2.97 Å) and from 1.64 to 2.07 Å with Lu on Si's site (4 O, which end at 2.00 to 2.24 Å). Those atoms are each site's nearest before the swap, and needn't be so afterwards. The distances that shorten by 0.4 Å or more, to under 3.6 Å, are 1 Lu–O from 2.57 to 2.15 Å, 3 O–Si from 2.20 to 1.67 Å, 1 O–Si from 2.30 to 1.66 Å, 1 Lu–O from 3.34 to 2.41 Å, 1 Lu–Si from 3.52 to 3.00 Å, 1 Lu–Si from 3.88 to 3.24 Å and 9 more, which may include new bonds. In all, 1 Lu and 3 O move by 0.6 to 0.7 Å.", "The crystal's gap in r²SCAN is 5.23 eV, and the swap leaves 4.0 electrons in it, about 0.5 eV above the valence band. Further filled levels lie up to about 0.2 eV above the valence band.", "A learned potential (PET-OMat) gave DFT its first guesses. It also pushed the atoms around this pair to look for other minima, and the lowest that it reached in that way led DFT to a higher form. Also relaxed: Lu2–Si (3.07 Å), 0.19 eV higher; Lu1–Si (3.04 Å) from a pushed guess, 0.22 eV higher.", "The remaining notes are on the crystal's structure and ground state.", "The crystal lies 19 meV per atom above another structure of this formula, a measured one (COD 2300211) in space group C2/c."]}, "run_times": {"this_property": ["The learned potential PET-OMat, relaxations of a supercell with an antisite pair (128 atoms, 2 defect positions): 3.2 min on 16 vCPUs (AMD EPYC).", "r²SCAN relaxation in a fixed cell, 4 runs (128 atoms, 4 k-points, 5 steps): 48 to 58 s each on 16 vCPUs (AMD EPYC), summing to 3.6 min.", "r²SCAN single point, 8 runs: from 13 s (32 atoms, 48 k-points) to 1.7 min (128 atoms, 12 k-points) on 16 vCPUs (AMD EPYC), summing to 8.3 min.", "r²SCAN single point (32 atoms, 16 k-points): 26 s on 4 vCPUs (AMD EPYC).", "Together these used 4.1 vCPU-hours.", "Its runs, timed or not, include those on the perfect crystal."]}}